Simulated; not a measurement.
{"formula": "In2AsP", "space_group": "P-4m2", "property": "point defect", "of": {"defect": "Sn on In's site"}, "method": {"name": "HSE06 supercell at one k-point, with the atoms held where r²SCAN+rVV10 left them after a search in PBEsol, and corrected for its size", "program": "VASP 6.6.1, with our DFT code for the band gap and the permittivities, and pydefect 0.10.1 for the correction", "known_error": "Twenty donors' levels were 0.13 eV from measured ones on average, but the eight deeper than 0.1 eV were 0.3 off and the worst 1.2."}, "notes": ["Charges from +1 to −1 were calculated, in a supercell of 48 atoms whose images lie 11.2 Å apart. There, at one mean-value k-point, away from Γ, VASP relaxed ten defect structures with PBEsol, and then, with r²SCAN+rVV10, the best at each charge that the defect held. A relaxation stops, often at its first step in the second functional, once it is predicted to gain under 4 meV more in the first or 8 meV in the second, and that gain is counted. One that runs out of steps may have up to 50 meV left. The size correction (after Kumagai and Oba) uses a static permittivity of 13.9 to 14.0 by axis.", "Only the nearest neighbours are listed, so longer bonds may be left out.", "A shallow level's depth isn't the hybrid's own, since the model takes its mass and permittivity from the study in r²SCAN."], "caution": "Some of these results are doubtful; see the notes after them.", "values": {"host_band_gap_eV": 0.88, "stable_charges": [1, 0], "transition_levels": [{"charges": "+1/0", "above_valence_band_eV": 0.88, "below_conduction_band_eV": 0.0, "kind": "shallow donor"}]}, "structure": {"cell": {"a": 4.231, "c": 5.98}, "sites": [["In", "2g", 0, 0.5, 0.2578], ["As", "1a", 0, 0, 0], ["P", "1c", 0.5, 0.5, 0.5]], "relaxed_in": "r²SCAN+rVV10", "starting_structure": "a calculated one from the Materials Project"}, "ground_state": {"method": "r²SCAN+rVV10", "program": "our DFT code", "energy_above_hull_meV_per_atom": 5, "magnetic_order": "none"}, "notes_on_the_results": {"notes": ["VASP then ran HSE06 on two of the defect's structures and on the perfect cell, with the atoms held. Those are the states that were stable in r²SCAN or might become so, and the hybrid hasn't tested any other charge. The valence-band top is the perfect cell's highest level, moved by r²SCAN's step from its k-point to the true top, and the gap of 0.9 eV is HSE06's by our DFT code.", "As the Fermi level rises through the gap, the defect's charge goes from +1 to 0. (+1/0) is shallow: no deeper state of its electron was found, and a hydrogen-like model with a calculated band mass of 0.069 free-electron masses binds it by under 0.01 eV. No negative state was found to be stable in the gap.", "Counting from the valence-band top, the study from r²SCAN+rVV10's energies, in the same gap, has (+1/0) shallow, under 0.01 eV from the conduction-band bottom by a hydrogen-like model.", "At a charge of +1, it has 2 P at 2.54 Å and 2 As at 2.61 Å, where In had 2 P at 2.56 Å and 2 As at 2.62 Å.", "Another form of this crystal is 3 meV per atom lower, so this one may be unstable to a distortion that this supercell can't hold.", "The remaining notes are on the crystal's structure and ground state.", "At its size, the gap in r²SCAN+rVV10 is typically 20 to 40% too narrow, by our tests, and can be under half the real one."]}, "run_times": {"this_property": ["Our DFT code, r²SCAN single point, 2 runs (4 atoms): 4 s (96 k-points) and 6 s (392 k-points) on 4 vCPUs (AMD EPYC).", "Our DFT code, r²SCAN single point with band energies, 3 runs (4 atoms): from 6 s (216 k-points, bands at 3 k-points) to 10 s (216 k-points, bands at 123 k-points) on 4 vCPUs (AMD EPYC), summing to 22 s.", "Our DFT code, HSE06 single point (4 atoms, 245 k-points): 21 s on 16 vCPUs (AMD EPYC).", "Our DFT code, r²SCAN DFPT Γ-point phonons, permittivity and Born charges with their ground state (4 atoms, 392 k-points, further k-points of its own for the field's response): 32 s on 16 vCPUs (AMD EPYC).", "pydefect, finite-size charge corrections, 12 runs: 2 to 3 s each on 4 vCPUs (AMD EPYC), summing to 25 s.", "Its runs, timed or not, include those on the perfect crystal, and the semilocal search for the defect's structures."]}}